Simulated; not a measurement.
{"formula": "NaTl2In3Br6", "space_group": "C2/m", "property": "band gap", "method": {"name": "HSE06, without phonons or spin–orbit coupling, but for the values that name the coupling", "program": "dft", "known_error": "In our tests on 150 semiconductors to which it gave 1 to 4 eV, HSE06 missed the measured gap by 0.3 eV on average, and was up to about 1 eV too narrow in ionic ones."}, "notes": ["The change that spin–orbit coupling makes to the gap is from HSE06 made self-consistent with it.", "In our tests on five halides of Tl or Pb, HSE06's gap with the coupling was 0.4 to 1.0 eV narrower than the measured one.", "Coordinates of k are in the reciprocal axes of the conventional cell."], "structure": {"cell": {"a": 8.127, "b": 13.07, "c": 7.894, "beta": 107.17}, "sites": [["Na", "2a", 0, 0, 0], ["Tl", "4g", 0, 0.3406, 0], ["In", "2d", 0, 0.5, 0.5], ["In", "4h", 0, 0.1777, 0.5], ["Br", "4i", 0.2132, 0, 0.7282], ["Br", "8j", 0.2207, 0.1533, 0.2231]], "relaxed_in": "r²SCAN+rVV10", "starting_structure": "a calculated one from the Alexandria database"}, "values": {"band_gap_eV": 2.43, "gap_type": "direct", "valence_top_at": "zone-boundary point k = (0.5, 0.5, −0.5)", "conduction_bottom_at": "zone-boundary point k = (0.5, 0.5, −0.5)", "least_direct_gap_eV": 2.43, "band_gap_with_spin_orbit_eV": 2.31, "least_direct_gap_with_spin_orbit_eV": 2.31}, "ground_state": {"method": "r²SCAN+rVV10", "program": "dft", "energy_above_hull_meV_per_atom": 53, "band_gap_eV": 2.03, "band_gap_with_spin_orbit_eV": 1.92, "magnetic_order": "none"}, "run_times": {"this_property": ["HSE06 single point with band energies, 2 runs (12 atoms): 16 s (12 k-points, bands at 1 k-point) and 28 s (3×3×3 k-mesh, bands at 7 k-points) on 16 vCPUs (Intel Xeon).", "HSE06+SOC single point with band energies (12 atoms, 12 k-points, bands at 1 k-point): 1.8 min on 16 vCPUs (Intel Xeon).", "Together these used 40 vCPU-minutes."]}}